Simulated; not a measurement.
{"stack_from_the_bottom_up": "Al3Ti(112) | about 7.5 F atoms per nm² | Al3Ti(112)", "subject": "The electrical resistance and the adhesion of a join that holds foreign atoms, such as an etch, a precursor or the air leaves, as at the floor of a via in a chip's wiring.", "series": ["Conductors on both sides of about 7.5 F atoms per nm² (what changes is the conductor)", "About 7.5 foreign atoms per nm² between two crystals of Al3Ti(112) (what changes is their element)"], "method": {"structure": "Plane-wave PAW r²SCAN in our DFT code, at 0 K, with a smooth cutoff centred on 570 eV and no spin–orbit coupling. The slab has 122 atoms and 82 Å², with vacuum beyond it and a dipole correction. Its crystals share one plane lattice, at which each bulk was relaxed along the normal. Each lead's outer planes keep that bulk's spacing, and the upper ones move as one block. The rest was relaxed with 10 k-points in the plane and 0.2 eV of Gaussian smearing, with spin. The candidate forms were ranked without spin, and only the lowest few were tried with it.", "search": "The learned potentials PET-MAD-XS and PET-MAD proposed forms, in 2,700 relaxations and short anneals. Those varied each crystal's translation and twin, the foreign atoms' places, those of a compound's unlike atoms, and the number of each lead's atoms at its face (by whole formula units), which come from or go to its bulk. The first, independent searches ended 0.02, 0.05, 0.06 and 0.06 J/m² over PET-MAD's lowest, and others went on from their forms, so a lower one may well exist. r²SCAN relaxed 12 forms, and the lowest that kept both leads' crystals whole is given. The faces, their orientation and the repeat were chosen, and the foreign atoms were kept at the join and from forming a gas's molecules, so their loss wasn't tried.", "resistance": "Landauer transmission at zero bias between two semi-infinite perfect crystals, from plane-wave PAW DFT in our DFT code, in r²SCAN, PBEsol and LDA, all on one structure. The junction's potential comes from a slab of 242 atoms, with about 15 Å or more of each crystal, k-points that span 38 Å or more, a Gaussian smearing of 0.1 eV and no search for lower electronic states. Each crystal's potential comes from a bulk run of its own. The plane waves fade out smoothly around 570 eV in r²SCAN, 510 eV in PBEsol and 570 eV in LDA. The conductance per area, G, is averaged over the electrons' energies at 300 K, with the atoms at rest, and is summed over 72 inequivalent k-points in r²SCAN, on a fixed mesh of 14×10. With G₁ and G₂ the perfect crystals' ballistic conductances, the specific resistance is 1/G − (1/G₁ + 1/G₂)/2, a formula that takes the arriving electrons' directions to be randomised. G is both spins' sum, as if they mixed freely in the crystals. 1 fΩ m² is 10⁻¹⁵ Ω m².", "adhesion": "The work of separation is the least that was found for a cut at the join, with the foreign atoms free to take any place on either face, so a fast crack may need more. The leads' atoms only relax after each such move, though that can rebuild a face. None comes from or goes to the bulk on parting, so the faces keep any vacancies of the join. The potentials relaxed 813 partings, and r²SCAN their best 6. Those came from two independent searches, whose works differed by 0.10 J/m² (6.9%). They tried other places for the foreign atoms only in cuts that ran among them or within about a plane of the nearest, though then from any depth, and only relaxed the other cuts. Each half keeps the stack's plane lattice, and was shaken and relaxed by r²SCAN, with no other search for reconstructions. The energies are single points with 22 k-points and 0.15 eV of smearing, extrapolated to none, each with a search for lower electronic states, which tries other magnetic orders in r²SCAN only. PBEsol and RPBE use r²SCAN's structures, scaled evenly to their own mean volume of the two leads."}, "checks_and_errors": {"resistance": "This method missed its lab check. On sharp joins of 27 pairs of elemental metals, the main method differed from the resistances measured in cold, mostly sputtered multilayers by a factor of 1.8 on average, with 16 too high, and several off by over threefold. A magnet counted by a quarter of the sum of its two spins' resistances. Without the 4 pairs that mix most in those samples the mean factor was 1.6. Where two pairs' measurements differ by over 75%, it ordered them rightly 83% of the time. Through a layer of h-BN it was many orders of magnitude under the one measurement, whose transferred sheet may not have been in clean contact. We found no usable measurement for a conducting liner, a residue or a compound's join. As a second code, SIESTA with TBtrans repeated 88 of our smaller junctions in PBEsol, on the same structures and by the same formula. Of those, 53 had a liner or residue, and 81 were drawn at random. It gave no result on 2 more. It hadn't finished 2 more. Our DFT code's whole resistance differed from SIESTA's by a median 1.9%, and by at most 17%.", "adhesion": "Works of adhesion missed our lab check, on 12 similar pairs, nearly all with Cu. Clean cells at 0 K differed from the measurements, most of which were made hot, by 99% of their size on average (10 too high).", "our_tests_of_these_stacks": "In 12 stacks, longer leads with refined k-points moved the resistance by under 4%, but by 9% through graphene. In eight, denser k-points moved the work by under 1%. The structure is far less sure. Nearly tied forms have differed twofold in resistance. In ten such joins a repeat of 1.6 to 2 times the area, with nearly the same amount, changed the resistance by a median 11% and by up to 33%. It changed the work by a median 11% and by up to 43%, except that the weakest join's doubled. Those changes include any misses of the searches. In 12 drawn at random, a search of twice the effort from another seed ended over 0.01 J/m² lower twice and higher twice, by up to 0.09 J/m² (about 4% of a typical work). ", "limits": "A join with foreign atoms is in the lowest form that was found with the conductors' faces free to rearrange, and not as a process would leave it. Leads of one conductor are aligned or twinned, so their clean join has no ordinary grain boundary and little or no resistance, whereas two conductors' has its own. The repeat is too small for wide islands. Semilocal functionals can make an oxide or a halide conduct too well."}, "layers_in_r²SCAN": {"lower Al3Ti": {"crystal": "D022", "surface_cells": 3, "principal_strains_in_the_plane_percent": [0.0, 0.0], "strain_along_the_normal_percent": 0.0}, "F": {"atoms": {"F": 6}, "atoms_per_nm2": 7.3, "range_of_their_heights_A": 2.46}, "upper Al3Ti": {"crystal": "D022", "surface_cells": 3, "principal_strains_in_the_plane_percent": [0.0, 0.0], "strain_along_the_normal_percent": 0.0, "least_angle_between_its_closest_rows_and_those_of_the_crystal_below_deg": 0, "orientation": "the lower lead's, turned by 180° about the normal"}, "the_conductor's_atoms_at_the_join_beyond_two_perfect_faces": -4}, "resistance": {"by_method": {"r²SCAN": {"specific_resistance_fOhm_m2": 2.86, "conductance_per_fOhm_m2": 0.2082, "perfect_crystal's_ballistic_conductance_per_fOhm_m2": 0.516, "percent_of_channels_reflected": 59.6, "specific_resistance_by_spin_fOhm_m2": {"up": 5.68, "down": 5.78}, "change_in_the_resistance_on_every_other_k_point_percent": 0.5}, "PBEsol": {"specific_resistance_fOhm_m2": 2.57, "conductance_per_fOhm_m2": 0.2212, "perfect_crystal's_ballistic_conductance_per_fOhm_m2": 0.513, "percent_of_channels_reflected": 56.9, "specific_resistance_by_spin_fOhm_m2": {"up": 5.13, "down": 5.13}, "change_in_the_resistance_on_every_other_k_point_percent": 0.2}, "LDA": {"specific_resistance_fOhm_m2": 2.58, "conductance_per_fOhm_m2": 0.2205, "perfect_crystal's_ballistic_conductance_per_fOhm_m2": 0.512, "percent_of_channels_reflected": 57.0, "specific_resistance_by_spin_fOhm_m2": {"up": 5.15, "down": 5.15}, "change_in_the_resistance_on_every_other_k_point_percent": 0.6}}, "range_across_methods_as_percent_of_their_mean": 11.0, "what_it_adds_to_a_via_of_10_by_10_nm_in_r²SCAN_ohm": 28.6, "spin": "r²SCAN's resistance is with spin, and with moments of up to 0.5 μB at or near the join. Without spin the same structure has 2.7 fΩ m² (6% less). PBEsol and LDA lost those moments, which may be an artefact of r²SCAN, so the value without spin is the one to compare across methods.", "r²SCAN_without_spin": {"specific_resistance_fOhm_m2": 2.7, "conductance_per_fOhm_m2": 0.2157, "perfect_crystal's_ballistic_conductance_per_fOhm_m2": 0.516, "percent_of_channels_reflected": 58.2, "change_in_the_resistance_on_every_other_k_point_percent": 0.3}}, "adhesion": {"the weakest cut": {"work_of_separation_J_m2": {"r²SCAN": 1.38, "PBEsol": 1.49, "RPBE": 0.93}, "F_atoms_on_each_half": {"lower": 6, "upper": 0}, "outer_layers_of_each_relaxed_half_ending_at_its_face": {"lower": "9 Al + 3 Ti / 6 Al + 2 F + 2 Ti / 4 F", "upper": "9 Al + 3 Ti / 9 Al + 3 Ti"}, "work_functions_of_the_parted_faces_in_r²SCAN_eV": {"lower half": 4.23, "upper half": 4.16}}}, "other_low_forms": [{"r²SCAN_energy_over_the_given_form_J_m2": 0.002, "r²SCAN_specific_resistance_fOhm_m2": 2.73}, {"r²SCAN_energy_over_the_given_form_J_m2": 0.015, "r²SCAN_specific_resistance_fOhm_m2": 2.76, "spin": "Unlike the given form's, its transmission has no moments."}], "with_copper_for_comparison": {"Cu(111) | about 7.5 F atoms per nm² | Cu(111)": {"specific_resistance_fOhm_m2": {"r²SCAN": 1.11, "PBEsol": 1.05, "LAK": 1.14}, "work_of_separation_J_m2": {"r²SCAN": 1.47, "PBEsol": 1.47, "RPBE": 0.62}, "notes": ["On parting, 1 Cu of the leads moved by over 1 Å (up to 2.7), and the work includes whatever that rebuilding gains."]}}, "bonds_and_charges_in_r²SCAN": {"F": {"its_atoms": {"F": {"atoms": 6, "mean_hirshfeld_moment_muB": 0.0}}, "their_neighbours": {"F-F": {"shortest_A": 2.33}, "F-Al": {"shortest_A": 1.77, "within_2.14_A": {"for_each_atom": 1.5, "mean_A": 1.88}}, "F-Ti": {"shortest_A": 2.05, "within_2.42_A": {"for_each_atom": 1.0, "mean_A": 2.14}}}, "the_leads'_atoms_within_its_range_of_heights": {"Al": {"atoms": 6, "mean_hirshfeld_moment_muB": -0.03}, "Ti": {"atoms": 2, "mean_hirshfeld_moment_muB": -0.18}}, "the_leads'_atoms_that_it_touches_beyond_that_range": {"Al": {"atoms": 6, "mean_hirshfeld_moment_muB": 0.0}, "Ti": {"atoms": 2, "mean_hirshfeld_moment_muB": 0.34}}}, "the leads' deeper relaxed planes": {"lower Al3Ti": {"Al": {"atoms": 15, "mean_hirshfeld_moment_muB": 0.0}, "Ti": {"atoms": 5, "mean_hirshfeld_moment_muB": -0.06}}, "upper Al3Ti": {"Ti": {"atoms": 6, "mean_hirshfeld_moment_muB": -0.01}, "Al": {"atoms": 18, "mean_hirshfeld_moment_muB": 0.0}}}}, "notes": ["From the bottom up, the repeat's layers of atoms around the F are 9 Al + 3 Ti / 9 Al + 3 Ti / 6 Al + 4 F + 2 Ti (over 1.0 Å) / 2 F / 9 Al + 3 Ti / 9 Al + 3 Ti, with 2.3, 2.1, 1.5, 1.0 and 2.3 Å between their mean heights. The plane there that the fewest bonds between the leads' atoms cross has 64% as many as in the lower crystal, counting a bond as fading from 2.79 to 3.11 Å.", "In PBEsol and LDA: some or all of the moments that the run started with faded.", "The largest moment between the leads is 0.5 μB in r²SCAN, 0.0 μB in PBEsol and 0.0 μB in LDA.", "r²SCAN found moments of up to 0.8 μB in the stack, 1.1 μB in the lower half and 0.7 μB in the upper half, counting the slab's far faces.", "RPBE found moments of up to 0.7 μB in the lower half, counting the slab's far faces."], "structure": {"about": "The relaxed slab. Its first 24 atoms and its next 24 are perfect crystal, which the lower and the upper lead continue.", "cell_A": [[7.4091, 0.0, 0.0], [-2.9722, 11.0895, 0.0], [0.0, 0.0, 34.0]], "atoms_A": [["Al", 5.18, 0.403, 8.786], ["Al", 1.72, 4.099, 8.786], ["Al", -1.741, 7.796, 8.786], ["Al", 0.233, 9.644, 8.786], ["Al", -0.255, 2.251, 8.786], ["Al", 3.694, 5.947, 8.786], ["Al", 2.463, 1.327, 8.786], ["Al", -0.998, 5.023, 8.786], ["Al", 2.951, 8.72, 8.786], ["Ti", -2.484, 10.568, 8.786], ["Ti", 4.437, 3.175, 8.786], ["Ti", 0.976, 6.871, 8.786], ["Al", 1.221, 8.589, 6.5], ["Al", 0.732, 1.196, 6.5], ["Al", 4.681, 4.893, 6.5], ["Al", -0.754, 6.741, 6.5], ["Al", 3.195, 10.438, 6.5], ["Al", 2.707, 3.045, 6.5], ["Al", -1.497, 9.513, 6.5], ["Al", 5.424, 2.12, 6.5], ["Al", 1.964, 5.817, 6.5], ["Ti", 3.938, 7.665, 6.5], ["Ti", 3.45, 0.272, 6.5], ["Ti", -0.011, 3.969, 6.5], ["Ti", 4.017, 7.747, 24.805], ["Ti", 0.068, 4.051, 24.805], ["Ti", 3.528, 0.354, 24.805], ["Al", 2.042, 5.899, 24.805], ["Al", 5.503, 2.203, 24.805], ["Al", -1.418, 9.596, 24.805], ["Al", 1.299, 8.671, 24.805], ["Al", 4.76, 4.975, 24.805], ["Al", 0.811, 1.278, 24.805], ["Al", -0.675, 6.823, 24.805], ["Al", 2.785, 3.127, 24.805], ["Al", 3.274, 10.52, 24.805], ["Ti", 3.029, 4.845, 27.091], ["Ti", 6.49, 1.148, 27.091], ["Ti", -0.431, 8.541, 27.091], ["Al", 1.055, 2.996, 27.091], ["Al", 1.543, 10.389, 27.091], ["Al", 5.004, 6.693, 27.091], ["Al", 0.312, 5.769, 27.091], ["Al", 3.773, 2.072, 27.091], ["Al", 4.261, 9.465, 27.091], ["Al", 5.747, 3.92, 27.091], ["Al", 1.798, 0.224, 27.091], ["Al", 2.286, 7.617, 27.091], ["Al", 5.52, 0.066, 15.638], ["Al", 0.234, 1.735, 15.64], ["Al", 4.109, 5.371, 15.623], ["Al", 1.557, 6.455, 15.599], ["Al", 4.819, 2.741, 15.64], ["Al", 2.144, 3.556, 15.635], ["Ti", -0.456, 4.437, 15.623], ["Ti", 2.861, 0.522, 15.667], ["Al", -0.226, 6.114, 13.312], ["Al", 3.684, 10.1, 13.29], ["Al", 3.218, 2.546, 13.353], ["Al", 5.187, 4.409, 13.375], ["Al", 1.679, 8.025, 13.273], ["Al", 1.23, 0.736, 13.319], ["Al", 4.325, 7.073, 13.308], ["Al", 0.98, 10.963, 13.3], ["Al", 0.498, 3.441, 13.351], ["Ti", 2.449, 5.256, 13.308], ["Ti", -0.975, 9.122, 13.579], ["Ti", 5.934, 1.66, 13.34], ["Al", 6.176, 3.324, 11.067], ["Al", 2.705, 6.997, 11.018], ["Al", -0.753, 10.711, 11.064], ["Al", 4.192, 1.465, 11.059], ["Al", 0.728, 5.157, 11.048], ["Al", 4.681, 8.836, 11.116], ["Al", 3.456, 4.236, 11.058], ["Al", -0.05, 7.945, 11.117], ["Al", 6.892, 0.585, 11.027], ["Ti", 1.488, 2.389, 11.084], ["Ti", 5.419, 6.079, 11.073], ["Ti", 1.975, 9.762, 11.144], ["Ti", 2.451, 5.387, 17.9], ["Ti", 5.993, 1.646, 17.919], ["Ti", -0.85, 9.211, 17.77], ["Al", 0.528, 3.498, 17.923], ["Al", 1.116, 10.899, 17.952], ["Al", 4.436, 7.104, 17.87], ["Al", -0.208, 6.222, 17.96], ["Al", 3.269, 2.595, 17.934], ["Al", 3.744, 10.177, 18.14], ["Al", 5.236, 4.422, 17.905], ["Al", 1.301, 0.81, 17.999], ["Al", 1.691, 8.115, 18.114], ["Ti", 1.561, 2.476, 20.223], ["Ti", 2.064, 9.847, 20.243], ["Ti", 5.478, 6.159, 20.221], ["Al", 6.97, 0.688, 20.301], ["Al", 0.014, 8.02, 20.218], ["Al", 3.502, 4.337, 20.203], ["Al", 6.235, 3.401, 20.227], ["Al", -0.682, 10.8, 20.24], ["Al", 2.794, 7.084, 20.255], ["Al", 4.262, 1.542, 20.222], ["Al", 4.768, 8.93, 20.277], ["Al", 0.796, 5.254, 20.239], ["Ti", -2.398, 10.652, 22.517], ["Ti", 1.047, 6.953, 22.508], ["Ti", 4.507, 3.263, 22.488], ["Al", 3.031, 8.802, 22.532], ["Al", -0.924, 5.105, 22.514], ["Al", 2.542, 1.413, 22.517], ["Al", 5.256, 0.495, 22.527], ["Al", -1.659, 7.875, 22.528], ["Al", 1.797, 4.188, 22.516], ["Al", 0.307, 9.721, 22.514], ["Al", 3.767, 6.025, 22.525], ["Al", -0.18, 2.346, 22.528], ["F", 1.335, 8.208, 15.138], ["F", -0.891, 9.695, 15.661], ["F", 3.404, 9.663, 15.066], ["F", 5.16, 7.909, 14.627], ["F", 4.431, 8.814, 17.086], ["F", -1.169, 7.365, 16.817]]}, "run_times": ["r²SCAN relaxation of a bulk crystal, in our DFT code (4 atoms): 21 s on 16 vCPUs (AMD EPYC).", "r²SCAN relaxation of the bulk crystals on their common plane lattice, in our DFT code (4 atoms): 41 s on 16 vCPUs (Intel Xeon).", "search for the stack's forms with the learned potentials PET-MAD-XS and PET-MAD, 10 runs (122 atoms): 1,080 to 3,994 s each on 16 vCPUs (AMD EPYC, Intel Xeon).", "r²SCAN relaxation of the stack, in our DFT code, 12 runs (122 atoms): 136 to 1,097 s each on 16 vCPUs (AMD EPYC, Intel Xeon).", "r²SCAN single point of a strained bulk crystal, in our DFT code (4 atoms): 127 s on 16 vCPUs (Intel Xeon).", "r²SCAN single point, in our DFT code, 5 runs (122 atoms): 100 to 160 s each on one H100.", "r²SCAN relaxation of the stack, in our DFT code, 2 runs (122 atoms): 28 to 29 s each on one H100.", "search for the weakest cut with the learned potentials PET-MAD-XS and PET-MAD, 2 runs (122 atoms): 227 to 445 s each on 16 vCPUs (AMD EPYC, Intel Xeon).", "r²SCAN relaxation of one of the parted halves, in our DFT code, 14 runs (48 to 74 atoms): 46 to 363 s each on 16 vCPUs (AMD EPYC, Intel Xeon, Intel Xeon 6975P-C, Intel Xeon Platinum 8259CL).", "r²SCAN single point, in our DFT code, 4 runs (60 to 62 atoms): 824 to 3,163 s each on 16 vCPUs (AMD EPYC, Intel Xeon, Intel Xeon 6975P-C).", "PBEsol relaxation of a bulk crystal, in our DFT code (4 atoms): 71 s on 16 vCPUs (Intel Xeon).", "PBEsol single point, in our DFT code, 2 runs (60 to 62 atoms): 223 to 438 s each on 16 vCPUs (Intel Xeon, Intel Xeon 6975P-C).", "RPBE relaxation of a bulk crystal, in our DFT code (4 atoms): 60 s on 16 vCPUs (AMD EPYC).", "RPBE single point, in our DFT code, 2 runs (60 to 62 atoms): 232 to 348 s each on 16 vCPUs (AMD EPYC, Intel Xeon).", "PBEsol single point, in our DFT code (122 atoms): 329 s on 32 vCPUs (Intel Xeon).", "RPBE single point, in our DFT code (122 atoms): 879 s on 32 vCPUs (Intel Xeon).", "r²SCAN transmission in our DFT code, 4 runs (242 atoms): 96 to 287 s each on one H100.", "PBEsol transmission in our DFT code (242 atoms): 194 s on one H100.", "LDA transmission in our DFT code (242 atoms): 208 s on one H100."]}